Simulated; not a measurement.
{"formula": "Ti4Mn3Cu", "space_group": "Pmmm", "property": "magnetic ground state among collinear orders", "method": {"name": "r²SCAN", "program": "dft", "known_error": "On metals of V to Ni other than oxides and halides in our tests, it told rightly whether a magnet has a net moment or is an antiferromagnet in 82 of 96, made strong magnets' net moments 14% too large on average, and gave moments to 13 of 22 that have no magnetic order. Its competing phases and elements may have used any of our builds. Put on one zero, their energies agreed within 0.13 meV per atom in nine of ten, but about one magnetic run in fifty ended in another state."}, "notes": ["The moments are spins alone, and a site's is that within a sphere whose radius is about 0.4 of its atom's shortest bond.", "A label such as Ti1 counts that element's sites, in the structure's order.", "Moments that are too large can reverse the polarisation's sign, as they do in iron.", "In our tests r²SCAN made most magnetic metals' net moments too large, a few by over half. A weak moment can be several times too large, and even a large one may not be real."], "caution": "Some of these results are doubtful; see the notes after them.", "structure": {"cell": {"a": 3.038, "b": 4.372, "c": 8.729}, "sites": [["Ti", "1a", 0, 0, 0], ["Ti", "1c", 0, 0, 0.5], ["Ti", "2r", 0, 0.5, 0.2523], ["Mn", "1f", 0.5, 0.5, 0], ["Mn", "2s", 0.5, 0, 0.243], ["Cu", "1h", 0.5, 0.5, 0.5]], "relaxed_in": "r²SCAN", "starting_structure": "a calculated one from the Alexandria database"}, "values": {"magnetic_order": "ferrimagnetic", "kind_of_order_is_decided_in_this_method": true, "net_moment_μB_per_formula_unit": 3.11, "magnetisation_T": 0.31, "site_moments_μB": {"Ti1": -1.0, "Ti2": -0.82, "Ti3": -0.88, "Mn1": 2.82, "Mn2": 2.66, "Cu": -0.05}, "spin_polarisation_at_fermi_level_percent": -39, "list_of_orders": [{"order": "the ground state's order (spins opposed in all of the Mn2–Ti1 pairs at 2.61 Å, all of the Mn1–Ti1 pairs at 2.66 Å, none of the Mn1–Mn2 pairs at 3.04 Å, none of the Mn1–Mn1 pairs at 3.05 Å and none of the Mn2–Mn2 pairs at 4.47 Å)", "energy_meV_per_magnetic_atom": 0}, {"order": "spins opposed in all of the Mn2–Ti1 pairs at 2.61 Å, all of the Mn1–Ti1 pairs at 2.66 Å, none of the Mn1–Mn2 pairs at 3.04 Å, none of the Mn1–Mn1 pairs at 3.05 Å and all of the Mn2–Mn2 pairs at 4.47 Å", "energy_meV_per_magnetic_atom": 60}, {"order": "spins opposed in all of the Mn2–Ti1 pairs at 2.61 Å, half of the Mn1–Ti1 pairs at 2.66 Å, half of the Mn1–Mn2 pairs at 3.04 Å, none of the Mn1–Mn1 pairs at 3.05 Å and none of the Mn2–Mn2 pairs at 4.47 Å (0.6 μB on Ti)", "energy_meV_per_magnetic_atom": 188}]}, "ground_state": {"method": "r²SCAN", "program": "dft", "energy_above_hull_meV_per_atom": 27}, "notes_on_the_results": {"notes": ["By their coarse meshes of k-points, the list's energies can be several meV off.", "The polarisation is averaged over about 0.1 eV, and is negative since it favours the minority spin.", "Another structure of this formula, one built by analogy with a form of Ti₄Re₃Cu, in space group P4/mmm, lies 18 meV per atom below the crystal.", "This is the lowest state found from 30 collinear starts. The list's distances and energies, per Mn, are from rougher runs with fewer k-points, on the structure relaxed from parallel spins. Some spins of a parallel start turned over by themselves, so there is no relaxed parallel state to compare with. The list leaves out further states, from +210 up."]}}